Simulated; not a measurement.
{"formula": "AmCl4", "space_group": "P-1", "property": "magnetic ordering temperature, exchange couplings and magnons", "method": {"name": "r²SCAN+rVV10 fit to collinear orders' energies, with a classical Monte Carlo", "program": "The DFT code and UppASD 6.0.2", "known_error": "Our tests had too few crystals with such spins to give its error."}, "notes": ["These values belong to the calculated collinear order, which may well not be the real one, and another order would have others.", "The couplings are from the energies of collinear orders, with the relaxed crystal held. 25 runs were made, in cells of up to 20 atoms. The k-meshes have 40 to 80 points.", "The Curie–Weiss temperature is much rougher than an ordering temperature, and can have the wrong sign where couplings compete.", "With the same couplings, quantum spins S would have mean-field and Curie–Weiss temperatures (S + 1)/S times as large as these classical ones.", "The remaining notes are on the crystal's structure and ground state.", "Nearly all the compounds of Am from which the hull is built are copies of like elements' compounds, so a missing competing phase is likelier than usual.", "A partly filled 5f shell has several states in r²SCAN, and a calculation can end in one that is up to 0.1 eV per atom above the lowest, with another gap and another ranking of the magnetic orders. In our tests against measurement, r²SCAN bound trivalent americium too weakly, by about 0.8 eV for each Am atom, and tetravalent by 0.4. So it can make americium divalent where it really isn't.", "r²SCAN puts the filled 5f levels of americium too high and the empty ones too low, so the real gap may be much wider than r²SCAN's, as it was by 1.5 to 2 eV in our tests of three dioxides.", "The ground state's two gaps alone don't show whether spin–orbit coupling has inverted the bands.", "With spin–orbit coupling a gap in r²SCAN+rVV10 is usually too narrow, unless the bands are inverted, so it needn't be nearer the real one than the gap without.", "r²SCAN+rVV10 can choose the wrong magnetic order, or give one to a crystal that really has none."], "caution": "The crystal's structure or ground state is in some doubt; see the notes after the results.", "values": {"curie_temperature_K": null}, "structure": {"cell": {"a": 7.013, "b": 6.823, "c": 7.083, "alpha": 67.23, "beta": 67.15, "gamma": 70.04}, "sites": [["Am", "2i", 0.181, 0.0108, 0.1774], ["Cl", "2i", 0.0551, 0.711, 0.5674], ["Cl", "2i", 0.1249, 0.737, 0.0201], ["Cl", "2i", 0.3538, 0.0956, 0.4786], ["Cl", "2i", 0.4275, 0.2701, 0.8488]], "relaxed_in": "r²SCAN+rVV10", "starting_structure": "a guess, made by putting other elements into another crystal's structure, with its cell estimated from like compounds, by learned potentials and a fit to DFT's volumes"}, "ground_state": {"method": "r²SCAN+rVV10", "program": "dft", "energy_above_hull_meV_per_atom": 60, "magnetic_order": "ferromagnetic", "kind_of_order_is_decided_in_this_method": false}, "notes_on_the_results": {"notes": ["Because of the f moments of Am, none of the figures below is given as a value.", "They are fitted to E = −Σ J e·e over pairs of unit vectors, so a positive J favours parallel spins. There are 14 couplings, out to 7.9 Å, which take in those of longer bonds. Of the couplings, 2 are too small to tell from none, and taken as none. The fit misses the energies by 0.01 meV per spin, where those energies span 12 meV per spin. The spins are Am 6.0 μB, by the orders' net moments. Spin–orbit coupling is left out, and the functional describes the f moments of Am badly, so what follows may be far from the truth.", "The chief couplings in meV, each with the first atom's number of such neighbours: Am–Am +7.47 (1 at 4.18 Å), +2.17 (1 at 4.25 Å), +1.44 (1 at 4.28 Å), +0.02 (2 at 6.82 Å), +0.19 (2 at 7.01 Å), −0.01 (2 at 7.08 Å), +0.13 (1 at 7.37 Å), +0.22 (1 at 7.65 Å), +0.06 (3 at 7.70 Å), +0.14 (2 at 7.80 Å), +0.02 (2 at 7.94 Å).", "All of one atom's couplings add up to: Am +12.4 meV.", "In the model this order is stable against every small turn, so no spiral, canting or other order lies lower.", "In a classical Monte Carlo (UppASD) it orders at 21 K, against 48 K in mean field. The Curie–Weiss temperature is +48 K for these classical spins.", "Magnons, by UppASD's linear spin-wave theory without anisotropy: their band is 7.7 meV wide, and the stiffness D of ħω = Dq² is 9.3 meV Å², the geometric mean of three principal values that run from 3.8 to 24. That is an exchange stiffness A of 0.16 pJ/m.", "The remaining notes are on the crystal's structure and ground state.", "The ground state's moments on americium are the spins alone, without the orbital moments that spin–orbit coupling brings. The real moments on americium, and their order, may be quite different, or they may vanish.", "The magnetic order is undecided, since the lowest states are too close to rank with confidence.", "The gap depends on the order: in r²SCAN+rVV10 and on the same k-points, another state, with opposed spins and no net moment, has a gap that is 0.08 eV wider."]}, "run_times": {"this_property": ["r²SCAN+rVV10 single point, 25 runs (spin-polarised): from 42 s to 5.9 min (both of those: 20 atoms, 40 k-points) on 16 vCPUs, summing to 74 min.", "UppASD, classical Heisenberg Monte Carlo temperature scan with the model's ground state and spin waves (2 spins and 18 couplings per cell, supercells of some thousands of spins): 15 s on 16 vCPUs (Intel Xeon).", "Together these used 20 vCPU-hours."]}}